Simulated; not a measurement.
{"formula": "Ba3SbN", "space_group": "P6_3/mmc", "property": "relaxed structure and formation energy", "method": {"name": "r²SCAN+rVV10", "program": "dft", "known_error": "On compounds with a large volume per atom in our tests, it missed measured formation enthalpies by 0.06 eV per atom and volumes by 1.7% on average."}, "notes": ["A learned potential took the relaxation's first steps, and DFT finished it. No distortion of lower symmetry was looked for, except any that an order of spins or orbitals brings, so the crystal may be unstable against one.", "The values with spin–orbit coupling rest on a further run, with no atom moved. All the others leave it out.", "The hull is built from a list of measured and predicted phases of these elements, in the same method. Most of those were relaxed by a learned potential and then loosely by DFT, which in a few left the potential's cell as it was.", "The formation energy is relative to bcc Ba, rhombohedral Sb and N₂ molecules.", "Without spin–orbit coupling, a narrow gap in r²SCAN+rVV10 of a compound of Sb, Te, Hg or Tl can be too wide as well as too narrow."], "caution": "Some of these results are doubtful; see the notes after them.", "values": {"formation_energy_eV_per_atom": -1.133, "energy_above_hull_meV_per_atom": 0, "cohesive_energy_eV_per_atom": 3.99, "band_gap_eV": 1.05, "gap_is_direct": true, "least_direct_gap_eV": 1.05, "density_g_per_cm3": 5.59, "volume_Å3_per_atom": 32.53, "magnetic_order": "none", "formation_energy_with_spin_orbit_eV_per_atom": -1.133, "band_gap_with_spin_orbit_eV": 0.96, "least_direct_gap_with_spin_orbit_eV": 0.96, "dimensions_of_bonding": 3, "is_polar": false, "nearest_neighbours_Å": {"Ba–N": 2.67, "Ba–Sb": 3.77}, "neighbours": {"Ba": "2 N at 2.67 Å (77° apart), 8 Ba (2 at 3.62, 2 at 3.91 and 4 at 3.92 Å) and 4 Sb (2 at 3.77 and 2 at 4.01 Å)", "Sb": "12 Ba (6 at 3.77 and 6 at 4.01 Å) [anticuboctahedron]", "N": "6 Ba at 2.67 Å [NBa₆ octahedron, angles 86 to 94°]"}, "lowest_mixture_of_other_formulas": [{"formula": "Ba5Sb3", "space_group": "P6_3/mcm", "share_of_atoms": 0.533, "formation_energy_eV_per_atom": -1.262, "structure_is_from": "the Materials Project"}, {"formula": "Ba2N", "space_group": "R-3m", "share_of_atoms": 0.333, "formation_energy_eV_per_atom": -0.637, "structure_is_from": "the Materials Project"}, {"formula": "BaN2", "space_group": "C2/c", "share_of_atoms": 0.133, "formation_energy_eV_per_atom": -0.758, "structure_is_from": "the Materials Project"}], "energy_above_that_mixture_meV_per_atom": -146}, "structure": {"cell": {"a": 7.529, "c": 6.626}, "sites": [["Ba", "6h", 0.8396, 0.6792, 0.25], ["Sb", "2c", "1/3", "2/3", 0.25], ["N", "2a", 0, 0, 0]], "relaxed_in": "r²SCAN+rVV10", "before_relaxation": {"source": "a calculated one from the Materials Project", "space_group": "P6_3/mmc", "cell": {"a": 7.63, "c": 6.737}, "sites": [["Ba", "6h", 0.8401, 0.6802, 0.25], ["Sb", "2c", "1/3", "2/3", 0.25], ["N", "2a", 0, 0, 0]]}}, "notes_on_the_results": {"notes": ["Learned potentials relaxed some other structures of this formula and put them higher, and DFT didn't calculate them, so one may still be lower. The nearest is in space group Pm-3m, and is estimated to lie about 40 meV per atom higher.", "The relaxed crystal is itself among the listed phases, one from the Materials Project, and the Materials Project or the COD lists a sample in its space group.", "No moments survive from a start with parallel spins.", "The band gap is direct, at Γ."]}, "run_times": {"relaxation_and_ground_state": ["r²SCAN+rVV10 single point, 3 runs (10 atoms): from 8 s (3×3×3 k-mesh) to 40 s (36 k-points, spin-polarised) on 4 vCPUs, summing to 63 s.", "r²SCAN+rVV10 relaxation (10 atoms, 36 k-points, 6 steps): 51 s on 4 vCPUs (AMD EPYC).", "r²SCAN+rVV10 single point with band energies, 2 runs (10 atoms, 36 k-points): 9 s (bands at 3 k-points) and 11 s (bands at 40 k-points) on 4 vCPUs (AMD EPYC).", "r²SCAN+rVV10+SOC single point with band energies (10 atoms, 3×3×3 k-mesh, bands at 9 k-points): 33 s on 16 vCPUs (Intel Xeon).", "Together these used 18 vCPU-minutes."]}}